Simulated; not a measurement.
{"formula": "RbNa2LaCl6", "space_group": "R3", "property": "orbital make-up of the electronic states", "method": {"name": "r²SCAN+rVV10, with Löwdin's projections of the states", "program": "our DFT code", "known_error": "In our tests on 61 crystals, our DFT code and VASP agreed within 0.05 eV on a centre and 1 point on a share nine times in ten, but another choice of orbitals often changes a share by 10 to 60% of itself, and typically moves a centre by 0.1 eV, or by 0.3 for an early metal's d and 0.7 for a metal's p."}, "notes": ["Our DFT code projects the states on free atoms' orbitals, made orthogonal by Löwdin's method, and our own script averages over energy, so counts and shares are approximate.", "A shell's centre is the mean energy of the middle 80% of its filled states, over all its element's atoms, and its marks are the means around their 10% and 90% points. Its count includes its share of the bonds, so a formally empty shell has one too.", "Energies are from the valence-band top, and states are counted down to −12 eV, or −17 for Rb 4p, La 5d and Cl 3p. A shell may have gaps between its marks, so its centre is a mean and needn't be a level. Weight in a distant band can pull a mark far out, and the centre too.", "The shares of the highest filled and the lowest empty state are means over any states that are degenerate with them. Those within 0.3 eV can differ, since a flatter band nearby can outweigh that state.", "The rest of the states lies in shells that aren't named, such as most elements' outer s, or in no orbital, as between the atoms. Most metals' empty p shells aren't projected on, so their neighbours' counts and shares take in part of that weight.", "The d shell of La is wide enough to take in part of the neighbours' states, so its weight in the filled states can be too high.", "The f shell of La is empty in the free atom, so its count is mixed in from other states, and its weight in the filled states depends much on the projection.", "r²SCAN puts the empty f levels of La too low, so their share of the lowest empty states can be too high.", "These states are calculated without spin–orbit coupling, which would split Rb 4p.", "The remaining notes are on the crystal's structure and ground state.", "The gap of a halide in r²SCAN+rVV10 is typically 25 to 35% too narrow, by our tests."], "values": {"filled_shells": {"Rb 4p": {"electrons_per_atom": 6.0, "centre_eV": -8.12, "lower_mark_eV": -8.2, "upper_mark_eV": -8.1}, "La 5d": {"electrons_per_atom": 1.5, "centre_eV": null, "lower_mark_eV": null, "upper_mark_eV": -0.8}, "La 4f": {"electrons_per_atom": 0.2, "centre_eV": -0.59, "lower_mark_eV": -1.3, "upper_mark_eV": -0.2}, "Cl 3p": {"electrons_per_atom": 5.6, "centre_eV": -0.84, "lower_mark_eV": -1.7, "upper_mark_eV": -0.1}}, "shares_within_0.3_eV_of_the_valence_band_top_percent": {"Cl 3p": 98, "La 4f": 1, "the rest": 1}, "shares_within_0.3_eV_of_the_conduction_band_bottom_percent": {"La 4f": 97, "Cl 3p": 1, "La 5d": 1, "the rest": 1}, "shares_of_the_highest_filled_state_percent": {"Cl 3p": 98, "La 4f": 1, "the rest": 1}, "shares_of_the_lowest_empty_state_percent": {"La 4f": 99, "the rest": 1}}, "structure": {"cell": {"a": 7.25, "c": 19.152}, "sites": [["Rb", "3a", 0, 0, 0], ["Na", "3a", 0, 0, 0.2133], ["Na", "3a", 0, 0, 0.7255], ["La", "3a", 0, 0, 0.5249], ["Cl", "9b", 0.0205, 0.3415, 0.7957], ["Cl", "9b", 0.0977, 0.7469, 0.2909]], "relaxed_in": "r²SCAN+rVV10", "starting_structure": "a calculated one from the Alexandria database"}, "ground_state": {"method": "r²SCAN+rVV10", "program": "our DFT code", "energy_above_hull_meV_per_atom": 66, "magnetic_order": "none"}, "notes_on_the_results": {"notes": ["Part of La 5d lies far down, among the s bands, which pull its lower mark down to −13.0 eV, and can pull its centre too, which comes out at −2.91 eV, so neither is given as a value.", "The highest energy at which Rb 4p holds most of the states is −8.04 eV, and the next band begins 5.90 eV above that."]}, "run_times": {"this_property": ["Our DFT code, r²SCAN+rVV10 single point with density of states (10 atoms, 5×5×5 k-mesh, 10×10×10 k-mesh for the density of states): 50 s on 16 vCPUs (Intel Xeon)."]}}